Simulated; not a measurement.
{"fragment": "Si2Cl6", "formula": "Si2Cl6", "covered_by": "I*, 7 in the cell, or 5.1 a nm²", "face": "C54-TiSi₂(111)", "about": "Part of a network of reactions for the thermal atomic layer deposition of TiSi2 on itself. The slab was cut from the crystal at rev-vdW-DF2's lattice (a = 4.805, b = 8.267, c = 8.541 Å), and is 6.9 Å thick, with its lowest 42% of atoms held and Si outermost. In rev-vdW-DF2 it had the lowest surface energy of 26 endings of 9 low-index faces that aren't polar, each in its smallest cell, at chemical potentials midway between those of the film's equilibria with its two neighbouring solids. In rev-vdW-DF2's tests of this slab with Cl, CO and an adatom, a finer k-mesh than the energies' moved an energy of adsorption by up to 0.01 eV (1.1%), a wider cell (where the site was the same) by 0.006 eV (0.5%), and more held layers by 0.04 eV (3.5%), where the percentages are of those energies' mean size. The film is taken to be this form of the crystal, though it may grow in another, or be amorphous.", "method": "Plane-wave PAW DFT in our DFT code. rev-vdW-DF2 made the structures and vibrations, from starts that learned potentials proposed, and r²SCAN+rVV10, optB88-vdW and RPBE are single points on those structures. optB88-vdW is close kin to rev-vdW-DF2, so their agreement shows little. RPBE has no dispersion, so it binds large fragments too weakly, to the slab and to each other. A star marks what is adsorbed. Energies are electronic, with no zero-point energy unless they say so. PET-MAD ran with D3 dispersion. The slab is Ti24Si48, with its lowest 30 atoms held, in a cell of 1.36 nm² by 27.5 Å, with a dipole correction. Its k-mesh is 2×2 shifted for structures and 3×3 for energies, which are extrapolated from a Gaussian smearing of 0.2 eV. Each energy had a search for lower electronic states. rev-vdW-DF2's also tested for a magnet, and the other methods have spin only where it found one. In a bond or a structure the slab's atoms are marked (s) and the layer's (l), and z is from the slab's highest atom under the layer alone. Atoms count as bonded within 1.22 times the sum of their covalent radii plus 0.1 Å, and hollows of different stacking aren't told apart. Wavenumbers are with the slab held still, so by the reduced mass the stretch of a bond to one of its atoms is too low, by up to about half where that atom is much the lighter. The layer is held still too, so the stretch of a heavy atom's bond to one of its light atoms can be several times too low. The layer's copies are spectators, and whatever the equation names is added to them. Every structure has that same count, which stay whole on the slab but are arranged anew, and its energy is taken against the layer alone, as its own search arranged it, which needn't be the lowest way. What is added can squeeze the spectators into the rest of a small cell, which can cost more than on a wide face at this coverage. Only a metal atom that is added, bare or in a complex, may bond to spectators, and not if one of its ligands is their like. Any other bond to one counts as another species, and so as another step. Whether such a layer would form, or last at a process's temperature, isn't tested here.", "the_layer_alone_in_rev-vdW-DF2": {"copies_by_their_bonds": {"I to 1 Si and 1 Ti": 6, "I to 1 Si": 1}}, "known_errors": ["Against 9 binding energies of H, O and small molecules on Ru, Rh and Ir, derived from measurements, the mean absolute error was 0.33 eV (29% of the mean size) in rev-vdW-DF2, 0.49 (43%) in r²SCAN+rVV10, 0.33 (29%) in optB88-vdW and 0.29 (25%) in RPBE. In rev-vdW-DF2, all of them were too strong. RPBE's error is mostly that of NH₃ and two alkanes, which it binds too weakly or not at all. In rev-vdW-DF2, 7 differences between them of over 0.2 eV (0.61 on average) were 25% off, and 100% had the right sign. So rev-vdW-DF2 missed our pass mark (0.2 eV and 25%, with differences under 50% off and 85% right in sign). Trends between faces are barely tested. No measured case had a halogen, a precursor or a large ligand, or was on Mo or a compound.", "That check is of clean faces. Among spectators only two values were checked, water's binding among O on Ru and CO's barrier to burning among O on Rh (with 0.44 of a layer, against the measured 0.5), and the mean absolute error was 0.18 eV (20% of the mean size) in rev-vdW-DF2, 0.33 (37%) in r²SCAN+rVV10, 0.18 (21%) in optB88-vdW and 0.27 (30%) in RPBE. These are too few for a pass.", "A lower arrangement may exist. A fragment that is no step's reactant has seldom had such a start.", "Of 161 random states and tops on covered faces, a search twice as long from another seed found one lower by over 0.1 eV for 29 (18%), by 1.12 eV at most, and only a higher one for 25. It found one for 1 of the 2 that had none.", "In 14 random cases with no spin in the narrower cells, VASP's r²SCAN+rVV10 gave the saddles' heights over their two ends within 0.008 eV of this program's on average (1.0% of their mean size), and 0.04 eV at worst."], "search": "The learned potential PET-MAD relaxed 112 starts, and then 64 changes to the lowest. The starts brought the free molecule down onto the layer or into a hole in it, or took its poses from the clean face, so a lower form may lie behind a barrier. Another learned potential relaxed the lowest again. DFT relaxed 4 of the proposed structures.", "reaction": "Si2Cl6(g) → Si2Cl6*", "its_energy_eV": {"covered": {"rev-vdW-DF2": -0.49, "r²SCAN+rVV10": -0.52, "optB88-vdW": -0.68, "RPBE": 0.45, "range": "1.13 eV, 211% of their mean size (0.19 eV without RPBE)", "signs": "differ, but only by RPBE's"}, "clean": {"rev-vdW-DF2": -0.49, "r²SCAN+rVV10": -0.5, "optB88-vdW": -0.65, "RPBE": 0.38}}, "rise_from_the_clean_face_eV": {"rev-vdW-DF2": 0.0, "r²SCAN+rVV10": -0.02, "optB88-vdW": -0.04, "RPBE": 0.07, "range": "0.11 eV, of values near zero (0.04 eV without RPBE)", "signs": "differ, but only by RPBE's"}, "in_rev-vdW-DF2": {"bonded": "it lies clear of the slab", "bonded_on_the_clean_face": "no bond to the slab", "bonds_to_the_slab_Å": "none, and the nearest contact is 3.51 Å", "own_bonds_Å": {"Cl1–Si2": 2.05, "Si2–Cl3": 2.05, "Si2–Cl4": 2.05, "Si2–Si5": 2.34, "Si5–Cl6": 2.05, "Si5–Cl7": 2.05, "Si5–Cl8": 2.05}, "bader_charge_e": -0.04, "bader_charges_e": {"Cl1": -0.72, "Si2": 2.15, "Cl3": -0.72, "Cl4": -0.72, "Si5": 2.15, "Cl6": -0.72, "Cl7": -0.74, "Cl8": -0.72}, "work_function_eV": {"the_layer_alone": 4.95, "with_it": 4.88}, "wavenumbers_cm-1": "8 14 17 25 32 34 55 59 63 117 118 122 165 165 197 198 226 330 431 560 562 572 579 593", "to_the_nearest_spectators_Å": ["Cl7–I(l) 3.79", "Cl4–I(l) 3.91", "Cl7–I(l) 3.96"], "structure_Å": "Cl1 0.00 0.00 7.46; Si2 -0.36 0.55 5.52; Cl3 -0.87 -1.09 4.42; Cl4 -1.90 1.91 5.48; Si5 1.55 1.56 4.63; Cl6 3.15 0.29 4.78; Cl7 1.20 2.02 2.66; Cl8 1.95 3.29 5.66; I(l) 0.19 5.52 1.60; I(l) -2.57 1.53 1.64; I(l) 1.92 -1.71 1.53"}, "run_times": ["a search for a fragment's layers with the learned potential PET-MAD (90 atoms): 1,979 s on 16 vCPUs (AMD EPYC).", "anneals by molecular dynamics, and relaxations with a learned potential, and not DFT (79 atoms): 85 s on one shared H100.", "relaxations with a learned potential, and not DFT, 2 runs (79 to 87 atoms): 1 to 2 s each on one shared H100.", "rev-vdW-DF2 relaxation of a slab in our DFT code, 8 runs (79 to 87 atoms): 54 to 362 s each on 16 vCPUs (AMD EPYC, Intel Xeon).", "rev-vdW-DF2 single point on a slab in our DFT code, with a search for lower electronic states, 4 runs (79 to 87 atoms): 38 to 546 s each on 16 vCPUs (AMD EPYC, Intel Xeon).", "a search for a fragment's poses with the learned potential PET-MAD (80 atoms): 564 s on 16 vCPUs (AMD EPYC).", "a search for a fragment's poses among spectators with the learned potential PET-MAD (87 atoms): 494 s on 16 vCPUs (AMD EPYC).", "r²SCAN+rVV10 single point on a slab in our DFT code, with a search for lower electronic states, 2 runs (79 to 87 atoms): 157 to 189 s each on 16 vCPUs (AMD EPYC, Intel Xeon).", "optB88-vdW single point on a slab in our DFT code, with a search for lower electronic states, 2 runs (79 to 87 atoms): 47 to 79 s each on 16 vCPUs (AMD EPYC).", "RPBE single point on a slab in our DFT code, with a search for lower electronic states, 2 runs (79 to 87 atoms): 44 to 82 s each on 16 vCPUs (AMD EPYC, Intel Xeon).", "rev-vdW-DF2 force constants of an adsorbate by finite differences in our DFT code, 2 runs (87 atoms): 325 to 696 s each on 16 vCPUs (AMD EPYC, Intel Xeon)."]}